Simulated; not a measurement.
{"about": "The threshold displacement energy is the least kinetic energy that one atom of a crystal has to be given for a defect to be left behind. It decides which ions and electrons damage the crystal in plasma etching, ion implantation and electron microscopy, and it depends strongly on the direction of the kick.", "case": "O, bonded to 3 Hf, in HfO2 (monoclinic baddeleyite structure), kicked in one direction (about 3° off [0 0 1], 69° from pointing at a bonded neighbour)", "series": ["Displacing O, bonded to 3 Hf, in HfO2 (monoclinic baddeleyite structure), as the kick's direction (indexed in axes of about 5.1, 5.2 and 5.3 Å, with β = 99°) changes", "Displacing an atom X, bonded to 3 A, in crystals AX2 of the monoclinic baddeleyite structure, with the kick's direction fixed (about 3° off [0 0 1], 69° from pointing at a bonded neighbour), as the crystal changes"], "method": "Born–Oppenheimer molecular dynamics in r²SCAN, in VASP (plane waves to 400 eV, the PAW files Hf_pv, O_GW_new, the Γ point alone, no spin, and Gaussian smearing of 0.1 eV), in a cell of 192 atoms at the lattice constants of r²SCAN. One atom of the relaxed crystal is given the kick, and our own velocity Verlet integrator moves the atoms on VASP's forces. Friction on the half of the atoms that lie farthest from the kick stands in for the rest of the crystal. A trajectory ends once every atom is back on a site of its own element, though not necessarily its first one, or once the damage has stopped changing. What is left is then relaxed, and counts as damage if an atom is still out of place and the cell lies over 0.5 eV above the perfect one. The kick is raised in strides of 20%, or more while no atom gets far, and the first stride that leaves damage is halved. Where an atom first went over 1.8 bonds and came back, at under two thirds of the threshold, the kicks 9.5% on either side are tried too.", "limits": "The nuclei are classical and start at rest, with no thermal or zero-point motion, which would blur the threshold. The electrons stay in their lowest state without spin, so excited states and doping play no part. The cell as a whole is neutral, though a vacancy and an interstitial in it can take opposite charges. Damage counts as lasting if it's still there at the end, however small the barrier to its healing, so much of it may not survive at room temperature. A stronger kick doesn't always leave more damage, and a narrow window of damage can be missed between the kicks that were tried, or below them.", "tests_of_the_method": "The cell's size, the friction and the rules for ending a trajectory were tested without DFT, on 180 thresholds in eight classical models of Si, diamond, SiC, GaN, CdTe, quartz and MgO, against longer runs in cells of about 4,000 atoms with no friction, and with the damage relaxed in both. Of the thresholds for any damage, 60% were the same and 86% within 20%, but 8% differed by over a factor of 1.5, and those for a vacancy and an interstitial did about as well. In the same models a search in steps of 9.5% found a lower window of damage in a tenth of the cases, a median 30% lower. The PAW files' errors at short range are from two free atoms' energy in r²SCAN, in VASP at 400 eV, less that with all electrons, in PySCF. Of 24 relaxed vacancy–interstitial pairs that were drawn at random (in Al2O3, AlN, GaAs, Ge, MgO, Si3N4, SiC, SiGe, SiO2), and run for 0.5 ps at about 250 K, 24 lasted. ", "lab_check": "In oxides this method missed its check against measurements. It sets r²SCAN's least threshold for a vacancy and an interstitial, over 10 to 16 directions, against one study's least threshold for each atom, as measured by irradiation with electrons: Al in Al2O3, 16.4 against 18 eV (−9%, Radiation Effects 74, 181 (1983)); O in Al2O3, 21.6 against 76 eV (−72%, Radiation Effects 74, 181 (1983)); O in MgO, 19.7 against 49 eV (−60%, J. Chem. Phys. 90, 807 (1989)). Other measurements for O in Al2O3 run from 40 to 90 eV. The median error is 60%, against a pass mark of 25%. Of the 3 pairs whose measured values differ by a factor of 1.5 or more, 3 are in the right order, against a mark of 80%, and the error in their log ratios is 81% of those ratios' size, against a mark of 50%. That is 3 of the 6 atoms that were planned, and the rest were left out for their cost and their little use in chips. Our damage may be among any element and has to last only a picosecond or less, whereas a measurement is put down to one element, and sees only defects that last far longer. The cause of the miss isn't known. These lowest pairs were each run for 0.5 ps at about 280 K and at 890 K. That of O in Al2O3 healed in one of its two runs, but the next lowest, at 23.7 eV, lasted, as did the other two.", "crystal_in_r²SCAN": {"name": "HfO2 (monoclinic baddeleyite structure)", "axes_in_which_directions_are_indexed_Å": {"a": [5.091, 0.0, -0.01], "b": [0.0, 5.159, 0.0], "c": [-0.857, 0.0, 5.198]}, "volume_per_atom_Å³": 11.37, "masses_Da": {"Hf": 178.49, "O": 16.0}, "shortest_distance_between_the_supercell's_images_Å": 13.4, "the_struck_atom's_bonds_Å": {"Hf": [2.03, 2.04, 2.13]}, "the_struck_atom's_Bader_charge": -1.28, "mean_Bader_charges": {"Hf": 2.63, "O": -1.32}}, "direction": {"name": "about 3° off [0 0 1], 69° from pointing at a bonded neighbour", "unit_vector": [-0.143, -0.048, 0.989], "atoms_near_its_line": [{"element": "Hf", "ahead_Å": 0.79, "aside_Å": 1.87}, {"element": "O", "ahead_Å": 2.59, "aside_Å": 0.99}, {"element": "Hf", "ahead_Å": 3.53, "aside_Å": 1.2}, {"element": "O", "ahead_Å": 3.59, "aside_Å": 1.67}]}, "threshold_displacement_energy_in_r²SCAN": {"for_any_lasting_damage": {"eV": 23.7, "between_eV": [22.6, 24.8]}, "for_a_vacancy_and_an_interstitial": {"eV": 23.7, "between_eV": [22.6, 24.8]}, "about": "Each is the middle of the two kicks that it lies between. The second needs an empty site: one that is left over when as many sites as possible are each given an atom of their own, within 0.8 of their shortest bond, or 0.65 for an atom of another element that has a nearer site. The second is usually sought up to three times the first, or 153 eV. The first also counts switched bonds and swapped atoms, if they cost over 0.5 eV. Either counts damage among any of the crystal's elements, and not only the struck one."}, "kicks_tried_in_r²SCAN": [{"kick_eV": 11.9, "outcome": "no damage: the crystal healed", "farthest_move_of_the_struck_atom_Å": 2.06, "most_kinetic_energy_of_another_atom_eV": 2.9, "fs": 90, "steps": 43, "drift_in_energy_as_percent_of_the_kick": 2.2}, {"kick_eV": 14.3, "outcome": "no damage: the crystal healed", "farthest_move_of_the_struck_atom_Å": 2.28, "most_kinetic_energy_of_another_atom_eV": 3.1, "fs": 97, "steps": 48, "drift_in_energy_as_percent_of_the_kick": 1.7}, {"kick_eV": 17.2, "outcome": "no damage: the crystal healed", "farthest_move_of_the_struck_atom_Å": 2.54, "most_kinetic_energy_of_another_atom_eV": 2.9, "fs": 123, "steps": 59, "drift_in_energy_as_percent_of_the_kick": 0.0}, {"kick_eV": 20.6, "outcome": "no damage: the crystal healed", "farthest_move_of_the_struck_atom_Å": 3.31, "most_kinetic_energy_of_another_atom_eV": 2.3, "fs": 476, "steps": 164, "drift_in_energy_as_percent_of_the_kick": 2.2}, {"kick_eV": 22.6, "outcome": "no damage: the crystal healed", "farthest_move_of_the_struck_atom_Å": 4.08, "most_kinetic_energy_of_another_atom_eV": 1.7, "fs": 458, "steps": 167, "drift_in_energy_as_percent_of_the_kick": -0.3}, {"kick_eV": 24.8, "outcome": "damage (empty sites: 1 O; atoms between sites or sharing one: 1 O; atoms that are shifted, but keep their neighbours: 1 O)", "farthest_move_of_the_struck_atom_Å": 4.8, "most_kinetic_energy_of_another_atom_eV": 1.7, "stored_energy_eV": 5.08, "fs": 889, "steps": 283, "drift_in_energy_as_percent_of_the_kick": 4.0}], "course_of_the_weakest_damaging_kick_in_r²SCAN": {"kick_eV": 24.8, "columns": ["fs", "the struck atom's distance from its site, Å", "its kinetic energy, eV", "the cell's potential energy, eV"], "rows": [[2.6, 0.45, 23.87, 0.95], [3.91, 0.67, 22.9, 1.92], [5.9, 0.99, 20.9, 3.85], [8.67, 1.41, 17.57, 6.87], [12.44, 1.93, 14.55, 9.24], [18.43, 2.62, 7.55, 15.47], [28.0, 3.26, 8.53, 12.59], [42.11, 4.13, 4.37, 16.34], [63.14, 4.67, 0.63, 17.64], [95.0, 4.31, 0.03, 18.45], [141.18, 4.47, 0.95, 14.12], [210.24, 4.16, 0.14, 13.83], [311.49, 4.15, 0.01, 13.2], [468.99, 4.79, 0.05, 11.07], [701.48, 4.58, 0.01, 8.69]], "highest_potential_energy": {"eV": 19.63, "as_percent_of_the_kick": 79, "fs": 51.3, "the_struck_atom's_distance_from_its_site_Å": 4.46}, "most_kinetic_energy_of_another_atom": {"element": "O", "eV": 1.74, "fs": 55.8}, "closest_approaches_Å": {"Hf–Hf": 2.88, "Hf–O": 1.54, "O–O": 1.28}, "error_of_the_PAW_files_for_two_free_atoms_that_close_as_percent_of_the_kick": {"Hf–O": 0.2, "O–O": 0.2}}, "what_it_leaves_in_r²SCAN": {"kick_eV": 24.8, "the_struck_atom_ends": "on another site of its own element, 4.7 Å from its start", "empty_sites": [{"element": "O", "from_the_struck_atom's_site_Å": 0.0}], "atoms_out_of_place": 2, "those_atoms": [{"atom": "another O (number 5)", "moved_Å": 2.52, "nearest_site": "O", "from_that_site_Å": 1.45, "from_the_nearest_empty_site_or_its_periodic_image_Å": 5.92, "neighbours_Å": [["Hf", 2.07], ["Hf", 2.09], ["Hf", 2.16]]}, {"atom": "another O (number 35)", "moved_Å": 0.93, "nearest_site": "O", "from_that_site_Å": 0.93, "from_the_nearest_empty_site_or_its_periodic_image_Å": 5.37, "neighbours_Å": [["Hf", 2.05], ["Hf", 2.12], ["Hf", 2.12]], "note": "It keeps the neighbours that it started with."}], "atoms_that_took_a_like_atom's_site": 1, "stored_energy_eV": 5.08, "stored_as_percent_of_the_kick": 20}, "energies_by_method": {"about": "Single points in VASP, without spin, on the r²SCAN structures from the kick of 24.8 eV, each less the perfect cell's energy in the same method. They show how far the methods agree on the energies behind the threshold, and aren't thresholds themselves.", "potential_energy_of_its_highest_frame": {"r²SCAN": {"eV": 19.62}, "PBEsol": {"eV": 18.42, "percent_over_r²SCAN": -6.1}, "RPBE": {"eV": 19.16, "percent_over_r²SCAN": -2.4}, "HSE06": {"eV": 19.74, "percent_over_r²SCAN": 0.6}, "with_other_settings": {"r²SCAN on four k-points": {"eV": 19.64, "percent_over_r²SCAN": 0.1}, "r²SCAN at 900 eV, with the PAW files Hf_sv_GW, O_h_GW": {"eV": 19.9, "percent_over_r²SCAN": 1.4}}, "the_methods_agree_on_its_sign": true}, "energy_stored_in_the_relaxed_damage": {"r²SCAN": {"eV": 5.08}, "PBEsol": {"eV": 4.89, "percent_over_r²SCAN": -3.7}, "RPBE": {"eV": 4.96, "percent_over_r²SCAN": -2.3}, "HSE06": {"eV": 5.25, "percent_over_r²SCAN": 3.5}, "with_other_settings": {"r²SCAN on four k-points": {"eV": 5.08, "percent_over_r²SCAN": 0.0}, "r²SCAN at 900 eV, with the PAW files Hf_sv_GW, O_h_GW": {"eV": 5.22, "percent_over_r²SCAN": 3.0}}, "the_methods_agree_on_its_sign": true}, "spin": "In r²SCAN, a start from parallel moments on the atoms around the damage finds no lower state with spin."}, "projectiles_from_r²SCAN's_threshold_for_any_damage": {"about": "The least energy with which each could hand a free atom of this element 23.7 eV, in one head-on collision. These aren't a real ion's thresholds: it loses energy on its way in and pushes on several atoms at once, but in a compound can hand on more by way of another element's atom.", "ions_eV": {"H": 106.0, "He": 37.0, "B": 24.6, "F": 23.9, "Ar": 29.0, "As": 40.9, "Xe": 61.2}, "electron_keV": 151.0}, "doubts": ["Some of these results are doubtful; see the notes after them."], "structures": {"about": "Lengths are in Å, positions are Cartesian, and atoms are counted from 0.", "primitive_cell": {"symbols": ["Hf", "Hf", "Hf", "Hf", "O", "O", "O", "O", "O", "O", "O", "O"], "cell": [[5.0915, 0.0, -0.0104], [0.0, 5.1587, 0.0], [-0.8572, 0.0, 5.1976]], "positions": [[0.4599, 0.216, 4.1151], [3.7744, 4.9427, 1.0721], [3.3457, 2.7954, 3.6709], [0.8885, 2.3634, 1.5163], [0.2476, 3.8289, 0.1092], [3.9866, 1.3299, 5.078], [4.4152, 1.2495, 2.4792], [-0.181, 3.9092, 2.708], [2.0543, 0.856, 0.8077], [2.1799, 4.3027, 4.3795], [2.6085, 3.4354, 1.7807], [1.6257, 1.7234, 3.4065]]}, "struck_atom_of_the_primitive_cell": 8, "supercell_in_primitive_vectors": [[2, 0, 2], [1, -1, -2], [2, 2, 0]], "struck_atom_of_the_supercell": {"number": 8, "starts_at": [2.055, 0.856, 0.809]}, "supercell_after_the_kick_of_24.8_eV": {"symbols": ["Hf", "Hf", "Hf", "Hf", "O", "O", "O", "O", "O", "O", "O", "O", "Hf", "Hf", "Hf", "Hf", "O", "O", "O", "O", "O", "O", "O", "O", "Hf", "Hf", "Hf", "Hf", "O", "O", "O", "O", "O", "O", "O", "O", "Hf", "Hf", "Hf", "Hf", "O", "O", "O", "O", "O", "O", "O", "O", "Hf", "Hf", "Hf", "Hf", "O", "O", "O", "O", "O", "O", "O", "O", "Hf", "Hf", "Hf", "Hf", "O", "O", "O", "O", "O", "O", "O", "O", "Hf", "Hf", "Hf", "Hf", "O", "O", "O", "O", "O", "O", "O", "O", "Hf", "Hf", "Hf", "Hf", "O", "O", "O", "O", "O", "O", "O", "O", "Hf", "Hf", "Hf", "Hf", "O", "O", "O", "O", "O", "O", "O", "O", "Hf", "Hf", "Hf", "Hf", "O", "O", "O", "O", "O", "O", "O", "O", "Hf", "Hf", "Hf", "Hf", "O", "O", "O", "O", "O", "O", "O", "O", "Hf", "Hf", "Hf", "Hf", "O", "O", "O", "O", "O", "O", "O", "O", "Hf", "Hf", "Hf", "Hf", "O", "O", "O", "O", "O", "O", "O", "O", "Hf", "Hf", "Hf", "Hf", "O", "O", "O", "O", "O", "O", "O", "O", "Hf", "Hf", "Hf", "Hf", "O", "O", "O", "O", "O", "O", "O", "O", "Hf", "Hf", "Hf", "Hf", "O", "O", "O", "O", "O", "O", "O", "O"], "cell": [[8.4685, 0.0, 10.3744], [6.806, -5.1587, -10.4056], [10.183, 10.3175, -0.0208]], "positions": [[0.47, 0.21, 4.12], [3.78, 4.92, 1.06], [3.39, 2.75, 3.65], [0.77, 2.54, 1.62], [0.19, 3.87, 0.12], [6.3, 2.25, 4.69], [4.45, 1.24, 2.46], [-0.2, 3.92, 2.72], [3.92, 1.29, 5.05], [2.11, 4.19, 4.33], [2.62, 3.31, 1.67], [1.73, 1.53, 3.17], [6.45, 0.22, -1.2], [9.72, 4.93, -4.14], [9.29, 2.79, -1.55], [6.84, 2.37, -3.74], [6.19, 3.83, -5.12], [9.93, 1.35, -0.15], [10.36, 1.25, -2.75], [5.77, 3.89, -2.51], [8.04, 0.89, -4.48], [8.07, 4.21, -0.77], [8.55, 3.46, -3.43], [7.64, 1.65, -1.97], [5.68, 0.31, 4.18], [8.84, 4.89, 1.13], [8.1, 2.64, 3.75], [5.99, 2.28, 1.43], [5.31, 3.78, 0.07], [9.01, 1.25, 5.11], [9.56, 1.26, 2.48], [4.88, 3.89, 2.68], [7.26, 1.05, 0.46], [7.38, 4.49, 4.31], [7.6, 3.43, 1.87], [7.03, 1.06, 2.82], [4.75, 0.26, 9.25], [8.03, 4.99, 6.24], [7.6, 2.84, 8.87], [5.26, 2.36, 6.58], [4.41, 3.87, 5.28], [8.59, 1.29, 10.41], [8.62, 1.23, 7.7], [4.07, 3.91, 7.88], [6.13, 0.52, 6.32], [6.4, 4.33, 9.56], [6.91, 3.47, 7.01], [5.91, 1.79, 8.63], [5.56, 5.37, 4.09], [8.88, 10.1, 1.08], [8.44, 7.96, 3.66], [5.99, 7.52, 1.5], [5.38, 8.99, 0.09], [9.1, 6.52, 5.07], [9.49, 6.42, 2.48], [4.92, 9.07, 2.69], [7.12, 5.98, 0.84], [7.29, 9.5, 4.35], [7.73, 8.59, 1.73], [6.68, 6.96, 3.42], [11.47, 0.23, -1.12], [14.82, 4.95, -4.15], [14.38, 2.81, -1.56], [11.93, 2.36, -3.71], [11.3, 3.83, -5.11], [15.02, 1.35, -0.15], [15.46, 1.27, -2.74], [10.86, 3.89, -2.5], [13.07, 0.83, -4.4], [13.23, 4.32, -0.85], [13.66, 3.43, -3.46], [12.66, 1.74, -1.81], [10.6, 0.24, 4.1], [13.97, 4.94, 1.05], [13.52, 2.8, 3.64], [11.03, 2.39, 1.53], [10.42, 3.85, 0.1], [14.16, 1.33, 5.05], [14.6, 1.26, 2.45], [9.97, 3.91, 2.69], [12.21, 0.9, 0.78], [12.35, 4.3, 4.36], [12.78, 3.46, 1.77], [11.83, 1.71, 3.4], [9.75, 0.11, 9.17], [13.08, 4.94, 6.25], [12.65, 2.78, 8.84], [10.18, 2.37, 6.7], [9.55, 3.79, 5.32], [13.28, 1.26, 10.24], [13.74, 1.25, 7.63], [9.18, 3.91, 7.92], [11.36, 0.88, 6.0], [11.51, 4.31, 9.53], [11.92, 3.41, 6.97], [10.93, 1.68, 8.66], [11.49, 5.36, -1.08], [14.78, 10.11, -4.15], [14.37, 7.95, -1.53], [11.92, 7.49, -3.71], [11.31, 8.95, -5.09], [15.05, 6.49, -0.14], [15.43, 6.43, -2.73], [10.85, 9.02, -2.52], [13.11, 6.02, -4.41], [13.19, 9.53, -0.69], [13.59, 8.64, -3.37], [12.66, 6.9, -1.79], [10.6, 5.33, 4.09], [14.17, 9.99, 1.13], [13.53, 7.96, 3.68], [11.08, 7.51, 1.52], [10.48, 8.98, 0.09], [14.16, 6.47, 5.06], [14.6, 6.41, 2.46], [10.0, 9.08, 2.69], [12.27, 6.06, 0.78], [12.33, 9.41, 4.41], [12.75, 8.73, 1.81], [11.81, 6.86, 3.38], [9.8, 5.4, 9.29], [13.15, 10.12, 6.24], [12.7, 7.96, 8.85], [10.24, 7.54, 6.7], [9.58, 9.01, 5.29], [13.3, 6.47, 10.26], [13.73, 6.4, 7.66], [9.15, 9.08, 7.88], [11.36, 6.0, 6.01], [11.52, 9.46, 9.56], [11.94, 8.62, 6.98], [10.96, 6.91, 8.6], [15.74, 0.24, 4.09], [19.09, 4.93, 1.02], [18.63, 2.79, 3.63], [16.17, 2.37, 1.47], [15.54, 3.84, 0.07], [19.26, 1.34, 5.03], [19.69, 1.23, 2.43], [15.11, 3.9, 2.67], [17.31, 0.8, 0.8], [17.46, 4.28, 4.34], [17.9, 3.43, 1.72], [16.92, 1.71, 3.35], [16.61, 5.38, -1.12], [19.91, 10.09, -4.17], [19.51, 7.96, -1.58], [17.02, 7.53, -3.72], [16.35, 9.0, -5.12], [20.16, 6.49, -0.17], [20.59, 6.43, -2.77], [15.91, 9.04, -2.53], [18.24, 6.09, -4.49], [18.27, 9.39, -0.84], [18.7, 8.65, -3.43], [17.79, 6.84, -1.87], [15.73, 5.36, 4.09], [18.97, 10.16, 1.06], [18.64, 7.95, 3.66], [16.21, 7.47, 1.51], [15.57, 8.96, 0.1], [19.26, 6.46, 5.05], [19.7, 6.41, 2.43], [15.14, 9.04, 2.69], [17.38, 6.02, 0.76], [17.43, 9.35, 4.47], [17.86, 8.63, 1.78], [16.93, 6.83, 3.37], [14.86, 5.34, 9.29], [18.15, 10.02, 6.3], [17.73, 7.89, 8.87], [15.3, 7.51, 6.68], [14.65, 8.95, 5.27], [18.39, 6.47, 10.28], [18.84, 6.38, 7.67], [14.27, 9.06, 7.88], [16.45, 5.98, 5.98], [16.7, 9.53, 9.51], [17.09, 8.41, 6.97], [16.01, 6.86, 8.64], [20.82, 5.36, 4.07], [24.07, 10.17, 1.01], [23.65, 7.95, 3.66], [21.24, 7.55, 1.46], [20.58, 9.02, 0.09], [24.35, 6.5, 5.05], [24.73, 6.44, 2.47], [20.17, 9.07, 2.69], [22.49, 6.06, 0.75], [22.5, 9.45, 4.37], [22.97, 8.62, 1.75], [21.97, 6.89, 3.37]]}}, "notes_on_the_results": {"doubts": ["At 24.8 eV the total energy drifted by +1.0 eV, or 4% of the kick."]}, "run_times": ["r²SCAN relaxation of the crystal's own cell in VASP (12 atoms): 1,256 s on 16 vCPUs (AMD EPYC).", "r²SCAN relaxation in VASP (192 atoms): 913 s on 32 vCPUs (AMD EPYC).", "a leg of a r²SCAN trajectory in VASP, 14 runs (192 atoms): 642 to 7,346 s each on 32 vCPUs (AMD EPYC, Intel Xeon).", "r²SCAN relaxation after a trajectory, in VASP (192 atoms): 1,063 s on 32 vCPUs (AMD EPYC).", "single points in VASP (r²SCAN, PBEsol, RPBE), 3 runs (192 atoms): 399 to 558 s each on 32 vCPUs (AMD EPYC, Intel Xeon).", "single point in VASP (r²SCAN), 7 runs (192 atoms): 380 to 1,283 s each on 32 vCPUs (AMD EPYC, Intel Xeon).", "single points in VASP (r²SCAN, HSE06), 3 runs (192 atoms): 2,518 to 3,089 s each on 32 vCPUs (AMD EPYC).", "r²SCAN single point in VASP, with Bader's charges by critic2 (192 atoms): 284 s on 32 vCPUs (AMD EPYC)."]}